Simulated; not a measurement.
{"formula": "Ba2SrTi3O9", "space_group": "Cmm2", "property": "band gap", "method": {"name": "HSE06, without phonons or spin–orbit coupling, but for the values that name the coupling", "program": "dft", "known_error": "In our tests on 25 oxides of early transition metals to which it gave 2 to 4 eV, HSE06 missed the measured gap, mostly an edge of absorption, by 0.4 eV on average, and was usually too wide."}, "notes": ["HSE06's band edges were sought on its k-mesh, at points where the ground state's bands lie at or near their edges, and where its own levels pointed to a narrower gap. So a place that symmetry doesn't fix is usually taken from those bands, and is only rough.", "Coordinates of k are in the reciprocal axes of the conventional cell."], "structure": {"cell": {"a": 5.593, "b": 16.755, "c": 4.038}, "sites": [["Ba", "4e", 0, 0.333, 0], ["Sr", "2a", 0, 0, 0.0118], ["Ti", "2b", 0, 0.5, 0.5161], ["Ti", "4e", 0, 0.1647, 0.5159], ["O", "2b", 0, 0.5, 0.971], ["O", "4c", 0.25, 0.25, 0.4844], ["O", "4e", 0, 0.1629, 0.9717], ["O", "8f", 0.2469, 0.0817, 0.4788]], "relaxed_in": "r²SCAN", "starting_structure": "a calculated one from the Materials Project"}, "values": {"band_gap_eV": 3.32, "gap_type": "indirect", "valence_top_at": "zone-boundary point k = (0, 1, 0.5)", "conduction_bottom_at": "Γ", "least_direct_gap_eV": 3.64, "least_direct_gap_at": "near k = (0, 0.22, 0)", "band_gap_with_spin_orbit_eV": 3.32}, "ground_state": {"method": "r²SCAN", "program": "dft", "energy_above_hull_meV_per_atom": 6, "band_gap_eV": 2.24, "magnetic_order": "none"}, "notes_on_the_results": {"notes": ["Spin–orbit coupling doesn't change the gap in r²SCAN on this structure, and so is taken not to change HSE06's."]}, "run_times": {"this_property": ["HSE06 single point with band energies (15 atoms, 48 k-points, bands at 10 k-points): 45 s on 16 vCPUs (Intel Xeon).", "r²SCAN+SOC single point with band energies (15 atoms, 48 k-points, with a search for the band edges over many further k-points): 43 s on 16 vCPUs (AMD EPYC).", "Together these used 23 vCPU-minutes.", "Of these, the runs added for a study of the band edges with spin–orbit coupling (methods run: r²SCAN+SOC) used 11 vCPU-minutes.", "A calculation may also rest on runs that weren't added for it."]}}